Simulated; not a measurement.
{"formula": "LuInO3", "space_group": "P6_3cm", "property": "orbital make-up of the electronic states", "method": {"name": "r²SCAN, with Löwdin's projections of the states", "program": "our DFT code", "known_error": "In our tests on 61 crystals, our DFT code and VASP agreed within 0.05 eV on a centre and 1 point on a share nine times in ten, but another choice of orbitals often changes a share by 10 to 60% of itself, and typically moves a centre by 0.1 eV, or by 0.3 for an early metal's d and 0.7 for a metal's p."}, "notes": ["Our DFT code projects the states on free atoms' orbitals, made orthogonal by Löwdin's method, and our own script averages over energy, so counts and shares are approximate.", "A shell's centre is the mean energy of the middle 80% of its filled states, over all its element's atoms, and its marks are the means around their 10% and 90% points. Its count includes its share of the bonds, so a formally empty shell has one too.", "What a shell has below the lowest energy that is counted, as in the 2s bands of N, O and F, is left out, so its count can be short.", "Energies are from the valence-band top, and states are counted down to −12 eV, or −17 for In 5s. A shell may have gaps between its marks, so its centre is a mean and needn't be a level. Weight in a distant band can pull a mark far out, and the centre too.", "The shares of the highest filled and the lowest empty state are means over any states that are degenerate with them. Those within 0.3 eV can differ, since a flatter band nearby can outweigh that state.", "The rest of the states lies in shells that aren't named, such as most elements' outer s, or in no orbital, as between the atoms. At the lowest empty state it is so large that the named shells are a poor description. Most metals' empty p shells aren't projected on, so their neighbours' counts and shares take in part of that weight.", "The d shell of Lu is wide enough to take in part of the neighbours' states, so its weight in the filled states can be too high.", "r²SCAN puts Lu's filled 4f levels too high, so their centre is too shallow, and their share of the highest filled states can be too high.", "These states are calculated without spin–orbit coupling, which would split In 5p and Lu 4f.", "The remaining notes are on the crystal's structure and ground state.", "The gap of an oxide of Zn, Cd, In or tetravalent Sn in r²SCAN is often half the real one."], "caution": "The crystal's structure or ground state is in some doubt; see the notes after the results.", "structure": {"cell": {"a": 6.202, "c": 12.189}, "sites": [["Lu", "2a", 0, 0, 0], ["Lu", "4b", "1/3", "2/3", 0.0359], ["In", "6c", 0.3333, 0, 0.2699], ["O", "2a", 0, 0, 0.3065], ["O", "4b", "1/3", "2/3", 0.2372], ["O", "6c", 0.3027, 0, 0.0972], ["O", "6c", 0.367, 0, 0.4402]], "relaxed_in": "r²SCAN", "starting_structure": "a calculated one from the Alexandria database"}, "values": {"filled_shells": {"Lu 5d": {"electrons_per_atom": 1.1, "centre_eV": -2.39, "lower_mark_eV": -4.2, "upper_mark_eV": -0.9}, "Lu 4f": {"electrons_per_atom": 14.0, "centre_eV": -1.65, "lower_mark_eV": -2.0, "upper_mark_eV": -1.1}, "In 5s": {"electrons_per_atom": 0.5, "centre_eV": -4.95, "lower_mark_eV": -6.2, "upper_mark_eV": -2.5}, "In 5p": {"electrons_per_atom": 0.7, "centre_eV": -3.19, "lower_mark_eV": -4.7, "upper_mark_eV": -1.3}, "O 2p": {"electrons_per_atom": 4.9, "centre_eV": -2.03, "lower_mark_eV": -4.2, "upper_mark_eV": -0.4}}, "shares_within_0.3_eV_of_the_valence_band_top_percent": {"O 2p": 80, "Lu 4f": 15, "Lu 5d": 1, "In 5p": 1, "the rest": 3}, "shares_within_0.3_eV_of_the_conduction_band_bottom_percent": {"In 5s": 38, "O 2p": 20, "In 5p": 2, "the rest": 39}, "shares_of_the_highest_filled_state_percent": {"O 2p": 84, "Lu 4f": 11, "Lu 5d": 1, "In 5s": 1, "the rest": 3}, "shares_of_the_lowest_empty_state_percent": {"In 5s": 39, "O 2p": 17, "the rest": 44}}, "ground_state": {"method": "r²SCAN", "program": "our DFT code", "energy_above_hull_meV_per_atom": 33, "magnetic_order": "none"}, "notes_on_the_results": {"notes": ["The remaining notes are on the crystal's structure and ground state.", "Learned potentials relaxed some other structures of this formula and put them higher, and DFT didn't calculate them, so one may still be lower."]}, "run_times": {"this_property": ["Our DFT code, r²SCAN single point with density of states (30 atoms, 75 k-points, 605-point k-mesh for the density of states): 70 s on 16 vCPUs (AMD EPYC)."]}}